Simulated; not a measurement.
{"formula": "Li3Mn2TaS6", "space_group": "C2/m", "property": "effective masses", "method": {"name": "r²SCAN without spin–orbit coupling or phonons, as the bare bands' conductivity masses, averaged over each edge's carriers at 300 K", "program": "The DFT code and BoltzTraP2 26.3.1", "known_error": "We have no test on magnets, whose masses depend strongly on the functional."}, "notes": ["A carrier's mass is the harmonic mean over directions.", "The distance to the next band is the least at one k-point, among the states within 0.1 eV of the edge.", "Spin–orbit coupling on its heavy atoms can change the masses markedly.", "The moments are held in their order, which a real crystal may have lost at 300 K. Another order, even of nearly the same energy, can halve or double a heavy mass.", "Coordinates of k are in the reciprocal axes of the conventional cell.", "The remaining notes are on the crystal's structure and ground state.", "r²SCAN can choose the wrong magnetic order, or give one to a crystal that really has none."], "caution": "Some of these results are doubtful; see the notes after them.", "structure": {"cell": {"a": 6.282, "b": 10.882, "c": 6.369, "beta": 109.25}, "sites": [["Li", "2a", 0, 0, 0], ["Li", "4g", 0, 0.3361, 0], ["Mn", "4h", 0, 0.1673, 0.5], ["Ta", "2d", 0, 0.5, 0.5], ["S", "4i", 0.2571, 0, 0.7338], ["S", "8j", 0.2388, 0.3397, 0.7371]], "relaxed_in": "r²SCAN", "starting_structure": "a calculated one from the Alexandria database"}, "values": {"electron_mass_mₑ": 0.99, "electron_masses_by_direction_mₑ": {"at 2° from a": 0.69, "along b": 0.89, "at 2° from the normal to the ab plane": 2.2}, "electron_density_of_states_mass_mₑ": 1.8, "effective_density_of_conduction_states_at_300_K_per_cm3": 6e+19, "conduction_bottom_at": "zone-boundary point k = (0.5, 0.5, −0.5)", "distance_to_the_next_conduction_band_of_its_spin_eV": 0.35, "hole_mass_mₑ": 0.61, "hole_masses_by_direction_mₑ": {"at 9° from the normal to the bc plane": 0.45, "along b": 0.58, "at 9° from c": 0.97}, "hole_density_of_states_mass_mₑ": 0.59, "effective_density_of_valence_states_at_300_K_per_cm3": 1.1e+19, "valence_top_at": "zone-boundary point k = (0, 1, 0)", "distance_to_the_next_valence_band_of_its_spin_eV": 0.47}, "ground_state": {"method": "r²SCAN", "program": "dft", "energy_above_hull_meV_per_atom": 26, "magnetic_order": "antiferromagnetic"}, "notes_on_the_results": {"notes": ["The gap of these bands, 0.58 eV, is well under HSE06's, 1.29, but HSE06 can overstate the gaps of such compounds, so either may be the nearer.", "The real crystal may be a metal, without these band edges.", "The remaining notes are on the crystal's structure and ground state.", "Without a U, the gap in r²SCAN of a compound with moments on an open d shell can be several times too narrow."]}, "run_times": {"this_property": ["r²SCAN single point with band energies, 5 runs (12 atoms, 192 k-points, spin-polarised): from 18 s (bands at 258 k-points) to 50 s (bands at 276 k-points) on 16 vCPUs, summing to 2.7 min.", "BoltzTraP2, band interpolation and Boltzmann transport (12 atoms, 8 bands, 586 irreducible k-points): 9 s on 4 vCPUs (Intel Xeon).", "Together these used 44 vCPU-minutes."]}}